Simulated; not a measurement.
{"subject": "Diffusion of one Ni adatom at a close-packed step of fcc Co(100)", "series": ["Adatoms at a close-packed step of fcc Co(100), in which the adatom changes", "Ni adatoms at a close-packed step of metals' fcc (100) faces, in which the substrate's metal changes"], "substrate": "The cell has Co₈₀ and one adatom, in 10.06 × 11.52 Å at 84°, and is 23.1 Å high. It was cut from the fcc crystal (a = 3.557 Å in RPBE), with close-packed rows along x, and its lowest 40 atoms are held. The slab is the vicinal (9 1 1) face, whose straight steps have no kinks and lie only four or five rows apart. In RPBE the slab's moments of over 0.3 μB are all parallel. The clean slab was relaxed in each semilocal method, also from one random shake, which found nothing lower by over 0.02 eV. No other reconstruction was tried, whatever the real face does.", "method": {"RPBE": "Plane-wave PAW in the DFT code, with a cutoff of 420 eV (the middle of a smooth one), 3 × 3 k-points centred on Γ, Gaussian smearing of 0.15 eV extrapolated to zero, and a dipole correction. Spin is collinear, with a free moment. Each site and saddle is converged to 0.03 eV/Å on DFT's own forces, and each saddle's DFT curvature along its path is negative or nearly zero, unless a doubt says otherwise. Forces had an SCF tolerance of 1e-6 eV an atom, which is looser than the default. Each energy had the default, and the program's search for lower electronic states. In a magnetic slab that search keeps the order of the slab's moments.", "r²SCAN+rVV10": "Converged in the same way at its own lattice constant (-1.5%), with a cutoff of 510 eV. Its points began at RPBE's, and it had no search of its own for other sites or paths.", "search": "The learned potential PET-OMat-S v1.0.0, corrected to this case's 42 RPBE points, proposed the structures. From 19 unlike places it found 4 sites and traced 6 paths between sites, and 1 exchange with one surface atom, of which DFT followed the lowest if it came within about 0.6 eV of the hops. Every energy here is DFT's, but which sites a saddle joins, and the stability of each point in other directions, rest on that corrected potential.", "left_out": "The energies have no zero-point or thermal part, and no spin–orbit coupling. The cell is neutral, and the surface has no defects but those named."}, "known_errors": ["Against 5 measured barriers along steps, r²SCAN+rVV10's median error is 35% (0.27 eV), and against 10 measured Ehrlich–Schwoebel barriers it is 0.15 eV (120% of their mean size), with 0.68 eV the worst. PBEsol's are 39% and 136%, and RPBE's 30% and 98%. Always guessing the median measured value would err by 18% and 0.05 eV (44%), so both miss our marks. It was noticed afterwards that one measured descent probably counts from a trap at the step's brink. Counted so, r²SCAN+rVV10's median error falls to 0.10 eV (85%), which still misses. Real steps have kinks, at which descent can be easier. On flat faces, mostly of metals, r²SCAN+rVV10's barriers have a median error of 26% against 87 measurements, which misses our mark of 20%.", "Against 26 measured adsorption energies of metal atoms, nearly all on metals, r²SCAN+rVV10's median error is 26% (0.53 eV; always guessing the measured median gives 15%), and it binds too strongly in 21. That misses our mark of 10%.", "A harder search from other starts, begun on another potential, was made for 7 random cases of this sort (1 slower one had not ended, and may do worse). It changed none of 27 barriers by over 0.03 eV, and 1 more had a value in only one of the searches. Rearranged structures are only met by chance, and it met one over 0.1 eV below the usual search's lowest in none of those cases.", "In 4 random cases at steps, one more layer with a finer k-mesh and more vacuum changed barriers by a mean of 0.02 eV (4% of their mean size) and at most 0.05 eV, and adsorption energies by a mean of 0.01 eV (1% or less of their mean size) and at most 0.01 eV. It changed one case's Ehrlich–Schwoebel barriers by more, from +0.09 to -0.06 eV by a hop, and from -0.07 to -0.16 by exchange. Wider terraces weren't tried. "], "meanings": "An adsorption energy is from the clean slab and the free atom, and is negative where the atom binds. The terrace's hop runs along the step, between the first and second rows behind the edge's own. A barrier for descending counts from the lowest site at the brink, or from the terrace's if the brink has none. An Ehrlich–Schwoebel barrier is the descent's saddle less that of the terrace's hop. In an exchange the adatom takes the place of an atom of the edge, and pushes it out to the step's foot. Exchange on the terrace and along the foot isn't covered, though on some (100) faces it is the terrace's easier move.", "energies_eV": {"barrier for hopping on the terrace": {"RPBE": 0.562, "r²SCAN+rVV10": 0.586}, "barrier for hopping along the step's foot": {"RPBE": 0.301, "r²SCAN+rVV10": 0.349}, "barrier for descending by a hop": {"RPBE": 0.865, "r²SCAN+rVV10": 0.768}, "Ehrlich–Schwoebel barrier, by a hop": {"RPBE": 0.3, "r²SCAN+rVV10": 0.202}, "barrier for descending by exchange": {"RPBE": 0.758, "r²SCAN+rVV10": 0.618}, "Ehrlich–Schwoebel barrier, by exchange": {"RPBE": 0.194, "r²SCAN+rVV10": 0.053}, "energy at the step's foot, from the terrace": {"RPBE": -0.367, "r²SCAN+rVV10": -0.652}, "adsorption energy at the step's foot": {"RPBE": -3.97, "r²SCAN+rVV10": -4.493}}, "rates_per_second": {"about": "At 25, 100, 250 and 400 °C, for crossing one copy of that saddle from the site that its barrier counts from, by transition-state theory with no tunnelling or recrossing. Every method takes RPBE's prefactors, which treat the adatom alone, on a held slab, as a quantum harmonic oscillator. The prefactors haven't been checked against measurements, and an error of 0.1 eV in a barrier changes a rate 49-fold at 25 °C and 5.6-fold at 400 °C.", "hopping on the terrace": {"prefactor": "3.1e12, 3.1e12, 3.1e12, 3.1e12 (from vibrations of 3.6, 3.6 and 5.5 THz at the site, and 3.6 and 6.4 THz across the saddle)", "RPBE": "9.7e2, 7.9e4, 1.2e7, 1.9e8", "r²SCAN+rVV10": "3.8e2, 3.7e4, 7.0e6, 1.3e8"}, "hopping along the step's foot": {"prefactor": "4.0e12, 3.9e12, 3.9e12, 3.9e12 (from vibrations of 3.6, 4.2 and 5.5 THz at the site, and 3.6 and 6.1 THz across the saddle)", "RPBE": "3.2e7, 3.4e8, 4.9e9, 2.2e10", "r²SCAN+rVV10": "5.0e6, 7.6e7, 1.7e9, 9.6e9"}, "descending by a hop": {"prefactor": "3.1e12, 3.1e12, 3.1e12, 3.1e12 (from vibrations of 3.4, 3.5 and 5.8 THz at the site, and 3.5 and 6.3 THz across the saddle)", "RPBE": "7.4e-3, 6.4e0, 1.4e4, 1.0e6", "r²SCAN+rVV10": "3.2e-1, 1.3e2, 1.2e5, 5.5e6"}, "descending by exchange": {"prefactor": "3.1e12, 3.1e12, 3.1e12, 3.1e12 (assumed to be that for hopping on the terrace, so these rates may be tenfold off or more)", "RPBE": "4.7e-1, 1.8e2, 1.5e5, 6.5e6", "r²SCAN+rVV10": "1.1e2, 1.4e4, 3.4e6, 7.2e7"}}, "sites_and_saddles_in_RPBE": {"terrace site": {"nearest_neighbours_A": "4 Co at 2.38", "distance_beyond_the_edge's_row_A": -3.72, "height_over_the_edge's_row_A": 1.64, "most_displaced_atom_of_the_slab": "Co, by 0.05 Å", "adatom's_Bader_charge_e": -0.13, "adatom's_Hirshfeld_moment_muB_along_the_top_layer's": 0.93, "change_in_the_work_function_eV": -0.1, "atoms_around_the_adatom_A": "Ni 0.00 0.00 0.00; Co -1.28 1.49 -1.34; Co 1.28 1.49 -1.34; Co 1.28 -1.03 -1.72; Co -1.28 -1.03 -1.73; Co 0.00 0.49 -3.25; Co 0.00 2.98 -2.88; Co 0.00 -1.98 -3.64; Co -2.51 0.50 -3.27; Co 2.51 0.50 -3.27"}, "saddle on the terrace": {"energy_over_the_terrace_site_eV": 0.562, "nearest_neighbours_A": "2 Co at 2.24", "distance_beyond_the_edge's_row_A": -3.72, "height_over_the_edge's_row_A": 1.83, "most_displaced_atom_of_the_slab": "Co, by 0.07 Å", "adatom's_Bader_charge_e": -0.07, "adatom's_Hirshfeld_moment_muB_along_the_top_layer's": 0.91, "change_in_the_work_function_eV": -0.16, "adatom's_rough_share_of_the_motion_along_the_path": 0.94, "atoms_around_the_adatom_A": "Ni 0.00 0.00 0.00; Co 0.00 -1.00 -2.01; Co 0.00 1.56 -1.61; Co -2.48 1.50 -1.53; Co 2.49 -0.97 -1.91; Co 2.49 1.49 -1.53; Co -2.49 -0.96 -1.91; Co -1.27 0.53 -3.47; Co 1.27 0.53 -3.47; Co 0.00 3.95 -1.24; Co 0.00 -3.45 -2.36"}, "site at the brink": {"energy_over_the_terrace_site_eV": -0.003, "nearest_neighbours_A": "2 Co at 2.39, 2 Co at 2.40", "distance_beyond_the_edge's_row_A": -1.22, "height_over_the_edge's_row_A": 1.67, "most_displaced_atom_of_the_slab": "Co, by 0.04 Å", "adatom's_Bader_charge_e": -0.13, "adatom's_Hirshfeld_moment_muB_along_the_top_layer's": 0.92, "change_in_the_work_function_eV": -0.13, "atoms_around_the_adatom_A": "Ni 0.00 0.00 0.00; Co -1.27 -0.99 -1.77; Co 1.28 -0.99 -1.77; Co 1.26 1.45 -1.44; Co -1.26 1.44 -1.44; Co 0.00 0.51 -3.29; Co 0.00 3.02 -2.88; Co 0.00 -1.96 -3.69; Co -2.51 0.51 -3.30; Co 2.52 0.51 -3.30"}, "saddle of the descent by a hop": {"energy_over_the_terrace_site_eV": 0.861, "nearest_neighbours_A": "2 Co at 2.25", "distance_beyond_the_edge's_row_A": 0.64, "height_over_the_edge's_row_A": 1.74, "most_displaced_atom_of_the_slab": "Co, by 0.04 Å", "adatom's_Bader_charge_e": -0.08, "adatom's_Hirshfeld_moment_muB_along_the_top_layer's": 0.98, "change_in_the_work_function_eV": -0.2, "adatom's_rough_share_of_the_motion_along_the_path": 0.96, "atoms_around_the_adatom_A": "Ni 0.00 0.00 0.00; Co -1.29 -0.36 -1.81; Co 1.29 -0.36 -1.81; Co 0.00 1.21 -3.21; Co -1.26 -2.80 -2.16; Co 1.26 -2.80 -2.16; Co 0.00 -1.31 -3.65; Co -3.76 -0.37 -1.82; Co 3.76 -0.37 -1.82"}, "saddle of the descent by exchange": {"energy_over_the_terrace_site_eV": 0.755, "nearest_neighbours_A": "1 Co at 2.25, 1 Co at 2.27, 1 Co at 2.37, 1 Co at 2.53, 1 Co at 2.59", "distance_beyond_the_edge's_row_A": -0.92, "height_over_the_edge's_row_A": 0.99, "most_displaced_atom_of_the_slab": "Co, by 1.02 Å, with its neighbours 1 Ni at 2.27, 1 Co at 2.27, 1 Co at 2.30, 1 Co at 2.54 Å", "adatom's_Bader_charge_e": -0.17, "adatom's_Hirshfeld_moment_muB_along_the_top_layer's": 0.82, "change_in_the_work_function_eV": 0.02, "adatom's_rough_share_of_the_motion_along_the_path": 0.44, "atoms_around_the_adatom_A": "Ni 0.00 0.00 0.00; Co -0.86 -1.72 -1.18; Co -0.76 2.06 -0.58; Co 1.91 1.13 -0.81; Co 1.79 -1.38 -1.13; Co 0.50 0.12 -2.54; Co -1.92 0.12 -2.60; Co -3.10 1.11 -0.82; Co 0.63 2.61 -2.32; Co -3.26 -1.35 -1.17; Co 0.56 -2.38 -3.06; Co 3.07 0.12 -2.66; Co -2.00 2.66 -2.38"}, "site at the step's foot": {"energy_over_the_terrace_site_eV": -0.367, "nearest_neighbours_A": "1 Co at 2.38, 1 Co at 2.39, 2 Co at 2.44, 1 Co at 2.49", "distance_beyond_the_edge's_row_A": 2.52, "height_over_the_edge's_row_A": -0.05, "most_displaced_atom_of_the_slab": "Co, by 0.05 Å", "adatom's_Bader_charge_e": -0.1, "adatom's_Hirshfeld_moment_muB_along_the_top_layer's": 0.83, "change_in_the_work_function_eV": -0.03, "atoms_around_the_adatom_A": "Ni 0.00 0.00 0.00; Co 1.29 -0.95 -1.77; Co -1.29 -0.95 -1.77; Co 1.26 1.53 -1.42; Co -1.27 1.53 -1.41; Co 0.00 -2.47 -0.32; Co 0.00 0.57 -3.34; Co 2.51 -2.49 -0.32; Co -2.51 -2.49 -0.32; Co 0.00 -1.90 -3.72"}, "saddle along the step's foot": {"energy_over_the_terrace_site_eV": -0.066, "nearest_neighbours_A": "1 Co at 2.27, 1 Co at 2.41, 1 Co at 2.48, 1 Co at 2.52", "distance_beyond_the_edge's_row_A": 2.17, "height_over_the_edge's_row_A": 0.24, "most_displaced_atom_of_the_slab": "Co, by 0.19 Å", "adatom's_Bader_charge_e": -0.08, "adatom's_Hirshfeld_moment_muB_along_the_top_layer's": 0.86, "change_in_the_work_function_eV": -0.04, "adatom's_rough_share_of_the_motion_along_the_path": 0.87, "atoms_around_the_adatom_A": "Ni 0.00 0.00 0.00; Co -0.19 -0.58 -2.18; Co 1.10 -2.07 -0.56; Co -0.18 1.84 -1.65; Co -1.42 -2.01 -0.55; Co 2.31 -0.51 -1.93; Co -2.69 -0.52 -1.97; Co 2.31 1.95 -1.66; Co -2.69 1.95 -1.68; Co 1.09 0.97 -3.59; Co -0.19 -3.06 -2.40; Co -1.46 0.96 -3.59"}}, "clean_surface": {"work_function_eV": {"RPBE": 4.29, "r²SCAN+rVV10": 4.43}, "largest_Hirshfeld_moment_of_an_atom_muB": {"RPBE": 1.94, "r²SCAN+rVV10": 1.98}}, "free_atom": {"moment_muB": {"RPBE": 2.0, "r²SCAN+rVV10": 2.0}}, "run_times": ["r²SCAN+rVV10 relaxation of a bulk metal in the DFT code (1 atoms): 13 s on 8 vCPUs (AMD EPYC).", "r²SCAN+rVV10 relaxation of a clean slab (80 atoms): 1,008 s on 16 vCPUs (AMD EPYC).", "RPBE relaxation of a bulk metal in the DFT code (1 atoms): 6 s on 8 vCPUs (AMD EPYC).", "RPBE relaxation of a clean slab, 2 runs (80 atoms): 89 to 420 s each on 16 vCPUs (AMD EPYC, Intel Xeon).", "search for sites and paths on the learned potential PET-OMat-S v1.0.0 (81 atoms): 183 s on 8 vCPUs (Intel Xeon).", "RPBE single points that steer the search in the DFT code, 7 runs (81 atoms): 11 to 19 s each on one H100.", "search for sites and paths on the learned potential PET-OMat-S v1.0.0, corrected to the DFT points so far, 3 runs (81 atoms): 144 to 220 s each on 8 vCPUs (AMD EPYC, Intel Xeon).", "RPBE points that settle a minimum, and its search for lower states, in the DFT code, 4 runs (81 atoms): 30 to 52 s each on one H100.", "RPBE points that settle a saddle, and its search for lower states, in the DFT code, 4 runs (81 atoms): 45 to 68 s each on one H100.", "RPBE single point of a clean slab, with the search for lower states, in the DFT code (80 atoms): 527 s on 16 vCPUs (Intel Xeon).", "RPBE states of a free atom in the DFT code (1 atoms): 18 s on 8 vCPUs (AMD EPYC).", "RPBE single points for the adatom's vibrations in the DFT code, 6 runs (81 atoms): 31 to 41 s each on one H100.", "r²SCAN+rVV10 single point of a clean slab, with the search for lower states, in the DFT code (80 atoms): 1,203 s on 16 vCPUs (AMD EPYC 9755).", "r²SCAN+rVV10 states of a free atom in the DFT code (1 atoms): 150 s on 8 vCPUs (AMD EPYC).", "r²SCAN+rVV10 points that settle a minimum, and its search for lower states, in the DFT code, 3 runs (81 atoms): 53 to 68 s each on one H100.", "r²SCAN+rVV10 points that settle a saddle, and its search for lower states, in the DFT code, 4 runs (81 atoms): 70 to 170 s each on one H100."]}